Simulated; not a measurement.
{"property": "capture of carriers at a defect's level", "host": "β-Si₃N₄", "formula": "Si3N4", "space_group": "P6_3/m", "defect": "Si on a site of N", "symbol": "Si_N", "level": "(0/-1)", "lies_on": "site 1 of N's 2 kinds (3 Si at a mean 1.73 Å in the crystal)", "method": "Every value is calculated by DFT, and not measured, in our plane-wave PAW DFT code. Each is under its method's name: the screened hybrid HSE06; DD-r²SCAN, which is r²SCAN with a share of 1/ε∞ = 0.248 of unscreened exact exchange; the middle-range hybrid HISS; or plain r²SCAN, whose gap is too narrow. The cell has 168 sites, on r²SCAN's lattice, with one mean-value k-point and smooth cutoffs centred on 480 eV (HSE06 and HISS) and 510 eV (DD-r²SCAN and r²SCAN). Each charge's start came from a search of many sites, shapes and spins in r²SCAN and HSE06, on an earlier build. HSE06 relaxed those starts. To find two states that a downhill path joins, one charge's structure is then given the other charge and relaxed. Each method relaxed both states at those spins, and followed each along the line through the minima, with closed shells kept unpolarised. Lower electronic states were searched for at both minima's structures, and not at the other points. The points take a looser SCF tolerance than the default, which moved a test's energy by under 0.2 meV. Where the carrier leaves its orbital on the defect, the difference of the two curves is extended as a straight line. Levels have Kumagai and Oba's correction (Phys. Rev. B 89, 195205), and count from that method's own band edges. The ions beyond the cell are added, as a second vibration that a point charge displaces, to the relaxation energies, Huang–Rhys factors, light, barriers and cross-sections. Cross-sections follow Alkauskas, Yan and Van de Walle (Phys. Rev. B 90, 075202), on each method's anharmonic curves. All take HSE06's electron–phonon coupling with the bands within 26 meV of the edge, uncorrected for the cell's charge, and a point charge's Sommerfeld factor at HSE06's harmonic mean mass. That analysis is by our own code. There is no spin–orbit coupling, dispersion term, vibrational entropy or narrowing of the gap by vibrations.", "lab_check": {"result": "This kind missed most of the marks that were set before it was compared with measurements. Only its levels passed. The figures are HSE06's, mostly for Si, Ge and GaN, and no gate oxide or silicon nitride was checked.", "levels": "Passed in HSE06 and DD-r²SCAN, and missed in the other two. 55 of 57 were found, and missed by 0.13 eV on average (10% of the gap), and by up to 0.67. DD-r²SCAN's missed by 0.13, HISS's by 0.18 and r²SCAN's by 0.28. Differences within a host missed by 0.14 eV, which is 90% of their mean size, though those over 0.2 eV had the right sign in 93% of pairs. The only three in oxides (Ga₂O₃ and ZnO) were all about 0.4 eV too shallow (34 to 71% of their depth). HSE06's gaps of GaN and AlN are 8% too narrow, and the other hybrids' 5 to 16% too wide. Oxides' gaps may be further off.", "relaxation_energies": "Missed. 20 were too large by 0.17 eV on average (53% of the measured mean), as an offset and not a factor, and the other hybrids' were larger still. In GaN about 0.07 eV of that comes from how the measured ones are defined. Changes within a host were good to 28%, and those over 0.1 eV had the right sign in 96% of pairs. Ten phonon energies were 37% too low, largely as they leave out the ions beyond the cell.", "light": "Missed. All 16 energies were too low, by 0.45 eV on average (17%; DD-r²SCAN's missed by 12% and HISS's by 11%) and by up to 1.3 in ZnO, though changes over 0.2 eV within a host all had the right sign. Ten widths in GaN were within 11% on average, but their order was unreliable.", "cross_sections": "Missed badly. 30 of 44 got a value. The 16 that release under three times their relaxation energy were off by a median factor of 10, and by up to 10⁵. The other 14 were off by a median factor of about 6,000, and by up to 10¹⁰ or more, nearly all too low, as were all 7 at attractive centres.", "barriers": "Missed. The cross-sections' own had a value for only 11, which missed by 0.02 eV on average, or as much as their size. Of the 16 classical barriers on the curves, 8 were under 0.1 eV, and the rest were 0.12 to 2.3 eV. So a high barrier or a small cross-section here doesn't show that the real capture is slow."}, "known_error": "A random sample, of 69 levels of 25 defects, was repeated in HSE06 in a cell about twice as large, at one k-point. In gaps over 2 eV the levels moved by 0.3% of the gap on average, the relaxation energies by 1.5% of their mean and the barriers by 5% of theirs. In narrower gaps those were 1.3%, 7% and 27%, the last mostly in a few cases. Cross-sections typically moved under twofold, but at worst by over 10⁵ (in Ge). By the later, fuller set of those repeats, about one in nine distances between the minima, and one in seven Huang–Rhys factors, moved by 10% or more. Searching 26 crossings in all coordinates changed their barriers by about 20% of their mean, and lowered 5 by over 0.1 eV. In a small cell, VASP's HSE06 repeated 172 sums of the two relaxation energies to 0.3% of their mean in the wider gaps, and to 0.5% in the narrower. In one more it ended in another electronic state, and was 55% higher. A barrier that rests on an extended curve is rough. Searching 61 defects again, with three times the random moves, found a lower state at 7 of their 183 stable charges (4%).", "definitions": "Q is the mass-weighted distance along the straight line from the higher charge's minimum (x = 0) to the lower's (x = 1). A charge's relaxation energy is its energy at the other's structure above its own minimum. Its phonon energy is from the cell's curvature along Q about that minimum, and its Huang–Rhys factor counts the phonons in its relaxation. A barrier on the curves is the least classical energy at which the two states meet, with the carrier at its band's edge. Tunnelling or a crossing off the line can make a real activation energy far lower, and a repulsive centre's field adds to it. Marcus's is (released − λ)²/4λ, for the mean relaxation energy λ, where the two are within twofold. A capture is inverted if it releases more than the final charge's relaxation energy. Light's energies are vertical ones, between the level and that band's edge. They're given where they lie in the gap and both charges keep the carrier on the defect, and don't show that it glows. A width is at half height, for a Gaussian. It takes one vibration along the line for all those in the cell, and so is narrower than they would give wherever soft and stiff ones both take part. A cross-section is for direct capture by many phonons alone, into one final structure, and is the coefficient over √(3kT/m), with the density-of-states mass. It leaves out capture through excited or hydrogen-like states, other vibrations, Auger capture and light, so a real one can be far larger. The carrier is taken to be in its band, though many oxides trap holes by themselves. A host's atom between the sites, with an empty site beside it, has sometimes just swung aside by about 1 Å, with its bonds whole. A small v is a vacancy.", "notes_with_values_in_HSE06_unless_they_name_another_method": ["Some of these results are doubtful; see the notes after them."], "band_gap_eV": {"HSE06": 5.77, "DD-r²SCAN": 6.95, "HISS": 6.62, "r²SCAN": 4.99}, "level_above_valence_band_eV": {"HSE06": 4.15, "DD-r²SCAN": 4.85, "HISS": 4.82, "r²SCAN": 3.59}, "distance_between_the_minima_u½Å": {"HSE06": 0.96, "DD-r²SCAN": 0.93, "HISS": 0.92, "r²SCAN": 0.94}, "longest_move_of_an_atom_Å": {"HSE06": 0.14, "DD-r²SCAN": 0.13, "HISS": 0.13, "r²SCAN": 0.14}, "part_of_each_relaxation_energy_from_ions_beyond_the_cell_eV": 0.21, "states": [{"charge": 0, "net_spin_μB": 1, "structure_in_HSE06": "One Si lies on a 3-fold site of N, with 3 Si at 2.12 Å.", "relaxation_energy_eV": {"HSE06": 0.72, "DD-r²SCAN": 0.73, "HISS": 0.74, "r²SCAN": 0.7}, "phonon_energy_meV": {"HSE06": 68, "DD-r²SCAN": 72, "HISS": 73, "r²SCAN": 68}, "Huang_Rhys_factor": {"HSE06": 9.1, "DD-r²SCAN": 8.9, "HISS": 8.9, "r²SCAN": 8.8}}, {"charge": -1, "net_spin_μB": 0, "structure_in_HSE06": "One Si lies on a 3-fold site of N, with 3 Si at 2.08 Å.", "relaxation_energy_eV": {"HSE06": 0.73, "DD-r²SCAN": 0.74, "HISS": 0.75, "r²SCAN": 0.7}, "phonon_energy_meV": {"HSE06": 69, "DD-r²SCAN": 73, "HISS": 74, "r²SCAN": 69}, "Huang_Rhys_factor": {"HSE06": 9.1, "DD-r²SCAN": 9.0, "HISS": 9.0, "r²SCAN": 8.8}}], "electron_capture": {"reaction": "Si_N(0) + e⁻ → Si_N(-1)", "centre": "neutral", "energy_released_eV": {"HSE06": 1.62, "DD-r²SCAN": 2.1, "HISS": 1.81, "r²SCAN": 1.4}, "Marcus's_barrier_eV": {"HSE06": 0.28, "DD-r²SCAN": 0.63, "HISS": 0.37, "r²SCAN": 0.17}, "emitted_light_eV": {"HSE06": 0.89, "DD-r²SCAN": 1.35, "HISS": 1.05, "r²SCAN": 0.69}, "its_width_at_0_K_eV": {"HSE06": 0.59, "DD-r²SCAN": 0.6, "HISS": 0.61}, "absorbed_light_that_frees_the_carrier_eV": {"HSE06": 2.34, "DD-r²SCAN": 2.83, "HISS": 2.55, "r²SCAN": 2.09}, "doubts_on_the_cross_section": "With the coupling at Si_N(0) instead, HSE06 gives 5.5e-20 cm².", "direct_multiphonon_cross_section_at_300_K_cm²": {"HSE06": 6.6e-19, "DD-r²SCAN": 9e-21, "HISS": 1.9e-19, "r²SCAN": 2.8e-18}, "its_range_among_the_hybrids_in_decades": 1.9, "in_HSE06": {"coupling_eV_per_u½Å": 0.0046, "coupling_taken_at": "Si_N(-1)", "Sommerfeld_factor_at_300_K": 1.0, "coefficient_at_300_K_cm³_per_s": 9.1e-12, "cross_section_cm²": {"150 K": 7.4e-19, "450 K": 8.1e-19}, "its_activation_energy_near_300_K_eV": 0.01}}, "hole_capture": {"reaction": "Si_N(-1) + h⁺ → Si_N(0)", "centre": "attractive", "energy_released_eV": {"HSE06": 4.15, "DD-r²SCAN": 4.85, "HISS": 4.82, "r²SCAN": 3.59}, "barrier_on_the_curves_eV": {"HSE06": "over 2.5", "DD-r²SCAN": "over 2.5", "HISS": "over 2.5", "r²SCAN": "over 2.5"}, "Marcus's_barrier_eV": {"HSE06": "over 2.5", "DD-r²SCAN": "over 2.5", "HISS": "over 2.5", "r²SCAN": "over 2.5"}, "emitted_light_eV": {"HSE06": 3.43, "DD-r²SCAN": 4.12, "HISS": 4.08, "r²SCAN": 2.9}, "its_width_at_0_K_eV": {"HSE06": 0.58, "DD-r²SCAN": 0.59, "HISS": 0.6, "r²SCAN": 0.58}, "absorbed_light_that_frees_the_carrier_eV": {"HSE06": 4.88, "DD-r²SCAN": 5.6, "HISS": 5.57, "r²SCAN": 4.3}, "doubts_on_the_cross_section": "In HSE06 the capture releases over three times its relaxation energy, where one vibration gives far too little, and other routes usually take over. An attractive centre often captures much faster through its hydrogen-like states.", "direct_multiphonon_cross_section_at_300_K_cm²": {"HSE06": "under 1e-24", "DD-r²SCAN": "under 1e-24", "HISS": "under 1e-24", "r²SCAN": "under 1e-24"}, "in_HSE06": {"coupling_eV_per_u½Å": 0.026, "coupling_taken_at": "Si_N(0)", "Sommerfeld_factor_at_300_K": 21.0}}, "agreement_between_methods": {"the_level_lies": {"in the gap's upper half": "HSE06, DD-r²SCAN, HISS and r²SCAN"}, "the_lower_barrier_on_the_curves_is": {"the electron's": "HSE06, DD-r²SCAN, HISS and r²SCAN"}, "the_electron's_capture_is": {"inverted": "HSE06, DD-r²SCAN, HISS and r²SCAN"}, "the_hole's_capture_is": {"inverted": "HSE06, DD-r²SCAN, HISS and r²SCAN"}, "range_of_λ_among_the_hybrids_as_percent_of_its_mean": 4}, "atoms_in_HSE06": {"orbital_that_takes_the_carrier": "By Löwdin's projections at x = 0.5 and one k-point, which can make like atoms differ, it has 61% on Si1 (mostly p), 7% on N2 (mostly p) and 7% on N1 (mostly p), and 1% on the half of the atoms that is furthest from the defect.", "bonds_and_near_distances_that_change_most_Å_from_0_to_-1": ["Si4–Si1 2.123 → 2.083", "Si3–Si1 2.123 → 2.083", "Si2–Si1 2.123 → 2.083", "Si4–N5 1.728 → 1.744", "Si3–N3 1.728 → 1.744", "Si2–N4 1.729 → 1.744"], "columns": "atom | place at x = 0, in Å from the defect's middle | move to x = 1, in Å | moments at x = 0 and 1, in μB | Bader charges likewise", "nearest_atoms": ["Si1 | 0.00 0.00 0.00 | 0.00 0.00 -0.01 | 0.45 0.00 | 1.62 1.43", "Si2 | -1.73 1.24 0.00 | 0.03 -0.02 0.00 | 0.05 0.00 | 2.97 2.92", "Si3 | -0.21 -2.11 0.00 | 0.00 0.04 0.00 | 0.05 0.00 | 2.97 2.92", "Si4 | 1.94 0.88 0.00 | -0.04 -0.02 0.00 | 0.05 0.00 | 2.97 2.92", "N1 | 0.00 0.00 2.83 | 0.00 0.00 0.14 | 0.08 0.00 | -2.37 -2.40", "N2 | 0.00 0.00 -2.83 | 0.00 0.00 -0.14 | 0.08 0.00 | -2.37 -2.40", "N3 | -1.01 -2.44 -1.50 | 0.00 -0.03 0.00 | 0.01 0.00 | -2.39 -2.40", "N4 | -1.61 2.10 -1.50 | -0.02 0.01 0.00 | 0.01 0.00 | -2.39 -2.40", "N5 | 2.62 0.35 -1.50 | 0.02 0.01 0.00 | 0.01 0.00 | -2.39 -2.40"], "Bader_electrons_on_no_atom_in_the_whole_cell": [3.35, 3.6]}, "curves_in_HSE06": {"columns": "x | Q in u½Å | the cell's energy in eV above its own minimum, of Si_N(0) | of Si_N(-1). Brackets mark a point that the curve leaves out, as one charge's electrons are changing their state there or before it, and a dash one that wasn't obtained.", "points": ["-2.27 | -2.18 | 2.574 | (4.774)", "-1.65 | -1.59 | 1.393 | 3.391", "-1.08 | -1.04 | 0.599 | 2.172", "-0.52 | -0.50 | 0.140 | 1.190", "0.00 | 0.00 | 0.000 | 0.520", "0.25 | 0.24 | 0.032 | 0.294", "0.50 | 0.48 | 0.128 | 0.131", "0.75 | 0.72 | 0.288 | 0.033", "1.00 | 0.96 | 0.511 | 0.000", "1.52 | 1.46 | 1.169 | 0.141", "2.06 | 1.98 | 2.156 | 0.601", "2.62 | 2.52 | 3.461 | 1.401", "3.20 | 3.08 | 5.145 | 2.602"]}, "host_crystal": {"primitive_cell_Å": ["0.0000 0.0000 -2.9061", "3.8027 -6.5865 0.0000", "-7.6055 0.0000 0.0000"], "supercell_matrix": [[0, 2, 1], [0, 1, -1], [-4, -1, 0]], "nearest_image_Å": 13.2, "means_over_directions_in_r²SCAN": {"optical_permittivity": 4.02, "static_permittivity": 7.75, "mean_longitudinal_optical_phonon_meV": 130}, "masses_of_one_band_and_valley_in_HSE06": {"electron": {"density_of_states": 0.71, "harmonic_mean": 0.47}, "hole": {"density_of_states": 1.0, "harmonic_mean": 0.96}}}, "notes_on_the_results": {"notes_with_values_in_HSE06_unless_they_name_another_method": ["Si_N(0) is never the lowest charge (a negative U), by at least 0.44 eV: +1 and -1 are equal at 3.23 eV from the valence band's edge, though their lowest states and its own aren't all on one kind of site.", "This Si_N(-1) lies 1.36 eV above the lowest that was found at that charge, which lies on site 2 of N's 2 kinds (3 Si at a mean 1.74 Å in the crystal). The level between the two charges' lowest states, which needs a change of site, is at 2.79 eV from the valence band's edge."]}, "run_times": ["HSE06 relaxation and search for lower electronic states in our DFT code, 2 runs (168 atoms): 159 to 467 s each on 32 vCPUs (AMD EPYC, Intel Xeon).", "HSE06 relaxation and search for lower electronic states in our DFT code, 2 runs (168 atoms): 16 to 21 s each on one H100.", "HSE06 in our DFT code: both charges' relaxations, the points of both curves, and the searches for lower electronic states (168 atoms): 111 s on one H100.", "HSE06 relaxation of the perfect supercell, and band edges in the primitive cell, in our DFT code (168 atoms): 27 s on one H200.", "HSE06 electron–phonon couplings with the band edges in our DFT code (168 atoms): 99 s on one H100.", "DD-r²SCAN in our DFT code: both charges' relaxations, the points of both curves, and the searches for lower electronic states (168 atoms): 134 s on one H100.", "DD-r²SCAN relaxation of the perfect supercell, and band edges in the primitive cell, in our DFT code (168 atoms): 17 s on one H200.", "HISS in our DFT code: both charges' relaxations, the points of both curves, and the searches for lower electronic states (168 atoms): 142 s on one H100.", "HISS relaxation of the perfect supercell, and band edges in the primitive cell, in our DFT code (168 atoms): 37 s on one H200.", "r²SCAN in our DFT code: both charges' relaxations, the points of both curves, and the searches for lower electronic states (168 atoms): 453 s on 32 vCPUs (AMD EPYC 9755).", "r²SCAN relaxation of the perfect supercell, and band edges in the primitive cell, in our DFT code (168 atoms): 12 s on 32 vCPUs (AMD EPYC)."]}